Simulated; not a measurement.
{"formula": "Mg2SeS", "space_group": "R-3m", "property": "surface energy and band edges", "of": {"face": "(1 0 -1 7)", "termination": "half a plane of S, with Mg at 0.47 Å beneath it as cut"}, "method": {"name": "r²SCAN on a slab, with HSE06 for the band edges that are marked so", "program": "dft", "known_error": "In our tests on ten faces, ionisation energies were on average 0.4 eV off in HSE06 and 0.8 in r²SCAN, and up to 1.1 and 1.7 too low (MgO), and seven faces' affinities 0.3 and 0.4 eV off on average, and up to 0.9 and 1.2; the surface energy is untested."}, "notes": ["The cut leaves half of one plane on each side, and a face that ends in a whole plane can have very different values.", "The cut breaks 13.5 Mg–S (2.64 Å) and 5.4 Mg–Se (2.70 Å) bonds per nm², for the two new faces together.", "The slab is bare and stoichiometric. A learned potential (PET-OMat) chose its cut and starting positions, from which r²SCAN relaxed it, with its middle held. A reconstruction may have been missed.", "The remaining notes are on the crystal's structure and ground state.", "The gap in r²SCAN is typically 20 to 30% too narrow, by our tests."], "values": {"surface_energy_J_per_m2": 0.64, "ionisation_energy_eV": 5.72, "electron_affinity_eV": 3.06, "ionisation_energy_hse06_eV": 5.99, "electron_affinity_hse06_eV": 3.1, "gap_at_face_eV": 2.66, "tensile_surface_stress_averaged_over_directions_N_per_m": 0.7, "outer_atoms_move_out_from_slab_middle_A": {"S": 0.13}}, "structure": {"cell": {"a": 3.775, "c": 18.497}, "sites": [["Mg", "6c", 0, 0, 0.2469], ["Se", "3a", 0, 0, 0], ["S", "3b", 0, 0, 0.5]], "relaxed_in": "r²SCAN", "starting_structure": "a calculated one from the Alexandria database", "slab": {"atoms": 80, "thickness_A": 20.6, "surface_cell": {"a": 7.55, "b": 9.99, "gamma": 100.9}}}, "ground_state": {"method": "r²SCAN", "program": "dft", "energy_above_hull_meV_per_atom": 19, "magnetic_order": "none"}, "notes_on_the_results": {"notes": ["Another cut of this face gives 0.61 J/m²."]}, "run_times": {"this_property": ["The learned potential PET-OMat, first guess at the structure, which DFT may not use (4 atoms): 8 s on 4 vCPUs (AMD EPYC).", "The learned potential PET-OMat, screening and relaxations of candidate slabs, 3 runs (at most 128 atoms): from 27 s (1 face) to 1.7 min (13 faces) on 16 vCPUs (Intel Xeon), summing to 2.7 min.", "r²SCAN relaxation in a fixed cell, 10 runs (cell with vacuum, 4 steps): from 11 s (24 atoms, 15 k-points) to 52 s (80 atoms, 6 k-points) on 16 vCPUs (AMD EPYC), summing to 5.0 min.", "r²SCAN single point, 7 runs: from 6 s (4 atoms, 162 k-points) to 32 s (40 atoms, 4 k-points, cell with vacuum) on 4 vCPUs (AMD EPYC), summing to 2.1 min.", "r²SCAN single point, 11 runs (cell with vacuum): from 11 s (32 atoms, 18 k-points) to 40 s (80 atoms, 9 k-points) on 16 vCPUs (AMD EPYC), summing to 4.8 min.", "r²SCAN single point with band energies, 5 runs (cell with vacuum): from 30 s (32 atoms, 18 k-points, bands at 26 k-points) to 1.7 min (80 atoms, 9 k-points, bands at 17 k-points) on 16 vCPUs (AMD EPYC), summing to 5.7 min.", "r²SCAN single point with band energies (4 atoms, 108 k-points, bands at 1 k-point): 5 s on 4 vCPUs (AMD EPYC).", "HSE06 single point, 6 runs: from 4 s (4 atoms, 108 k-points) to 2.0 min (56 atoms, 4 k-points, cell with vacuum) on 16 vCPUs (AMD EPYC), summing to 5.5 min.", "Together these used 6.5 vCPU-hours.", "These runs were for 5 cuts of its faces together."]}}